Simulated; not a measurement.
{"formula": "TiRhPtAu", "space_group": "I-4m2", "property": "Mössbauer parameters", "of": {"nucleus": "197Au"}, "method": {"name": "r²SCAN", "program": "dft", "known_error": "Those of linear gold(I) were 11 to 38% too small, and those of square-planar gold(III) up to 1.9 mm/s off, most of all where the measured one is near zero."}, "notes": ["Spin–orbit coupling is left out, which can move the gradients at and beside Pt and Au. In our tests it moved some heavy elements' by next to nothing, and Bi's in Bi₂Se₃ by over half.", "The line was fitted to shifts from −1.47 to +2.45 mm/s, so one outside that range may be further off."], "values": {"sites": {"Au": {"isomer_shift_mm_per_s": null, "quadrupole_splitting_mm_per_s": -1.98, "Vzz_1e21_V_per_m2": -18.7, "asymmetry": 0, "Vzz_axis": "along c"}}}, "structure": {"cell": {"a": 3.994, "c": 7.653}, "sites": [["Ti", "2a", 0, 0, 0], ["Rh", "2c", 0, 0.5, 0.25], ["Pt", "2d", 0, 0.5, 0.75], ["Au", "2b", 0, 0, 0.5]], "relaxed_in": "r²SCAN", "starting_structure": "a calculated one from the Alexandria database"}, "ground_state": {"method": "r²SCAN", "program": "dft", "energy_above_hull_meV_per_atom": 58, "magnetic_order": "none"}, "notes_on_the_results": {"notes": ["The parameters are for atoms at rest. Velocities are for the γ ray of 77.3 keV. The splitting has the sign of eQVzz, for the ground level's tabulated quadrupole moment Q of +547 mb (Stone, IAEA, INDC(NDS)-0833, 2021).", "At Au the isomer shift comes out as +3.13 mm/s.", "By Löwdin's projections in the DFT code, Au's d orbitals hold 9.59 electrons, and dxy + dx²−y² − (dxz + dyz)/2 − dz² is −0.03, with z along the axis of Vzz. These counts move charge from anions to cations, so they compare only between sites with like neighbours, and to about 0.03 electron. A positive imbalance makes Vzz more positive, but uneven p orbitals, which aren't counted, often outweigh it.", "The isomer shift is against a source in Pt, from the density at the nucleus by a straight line that is fitted to the measured shifts of 12 sites. It misses those by nearly a fifth of their range, so the shift isn't given as a value."]}, "run_times": {"this_property": ["r²SCAN single point with electric field gradients (4 atoms, 16,000 k-points): 2.0 min on 4 vCPUs (Intel Xeon).", "r²SCAN single point with electric field gradients on a coarser k-mesh as a check (4 atoms, 6,615 k-points): 27 s on 4 vCPUs (Intel Xeon).", "r²SCAN single point (4 atoms, 3,456 k-points): 26 s on 4 vCPUs (AMD EPYC).", "Together these used 12 vCPU-minutes."]}}